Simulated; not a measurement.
{"series": "The (22-45)[1-100] symmetric tilt boundary in hcp crystals", "what_changes": "the crystal", "about": "These values are gathered from the members' own records, and the series may have further members that aren't given here. A pair of members is compared in the methods that have both. The methods disagree on it if two put it in opposite orders, each by more than any stated margin, and it's otherwise too close to tell if one is within that margin. Signs are counted likewise. A percentage is null where the mean size is within the margin. Agreement between methods doesn't show that they're right.", "quantities": [{"quantity": "the boundary's energy, in J/m²", "methods_and_checks": [{"for": ["Co"], "about": "DFT at 0 K in the DFT code, on the lowest form that a search with potentials found, but for any that was set aside. The parted faces keep the boundary's repeat, with no larger reconstruction, and may keep part of the boundary. This sort missed its lab check, of clean boundaries in metals. The median of three of our higher-energy boundaries stood for a polycrystal. The energies were measured hot, and ours are at 0 K. Works of separation are unchecked."}, {"for": ["Hf", "Ru", "Zr"], "about": "DFT at 0 K in the DFT code, on the lowest form that a search with potentials found, but for any that was set aside. r²SCAN relaxed it, and PBEsol and RPBE are single points, scaled to their own bulk volumes. The parted faces keep the boundary's repeat, with no larger reconstruction, and may keep part of the boundary. This sort missed its lab check, of clean boundaries in metals. The median of three of our higher-energy boundaries stood for a polycrystal. The energies were measured hot, and ours are at 0 K. Works of separation are unchecked."}], "members": [{"member": "Co"}, {"member": "Hf", "note": "The grains are distorted even in their middles (an atom's neighbours lie up to 0.17 Å from their places), so the two boundaries interact. 56% of the cell's atoms fit neither grain, so this is a wide layer, perhaps of another phase, whose energy needn't be a sharp boundary's and may depend on the cell.", "r²SCAN": 0.903, "PBEsol": 0.867, "RPBE": 0.86}, {"member": "Ru", "r²SCAN": 1.995, "PBEsol": 2.12, "RPBE": 1.822}, {"member": "Zr", "note": "In our r²SCAN single points the ω phase lies about 15 meV an atom below hcp, so an ω-like core would be favoured. With all its atoms free, the cleaved cell's thin grains or its second boundary changed, and r²SCAN's work of separation was 2.93 J/m². So the half of it around that boundary was held, which can leave the work a few per cent high. The grains are distorted even in their middles (an atom's neighbours lie up to 0.25 Å from their places), so the two boundaries interact. 61% of the cell's atoms fit neither grain, so this is a wide layer, perhaps of another phase, whose energy needn't be a sharp boundary's and may depend on the cell.", "r²SCAN": 0.6, "PBEsol": 0.606, "RPBE": 0.612}]}, {"quantity": "the work of separation, in J/m²", "methods_and_checks": [{"for": ["Co"], "about": "DFT at 0 K in the DFT code, on the lowest form that a search with potentials found, but for any that was set aside. The parted faces keep the boundary's repeat, with no larger reconstruction, and may keep part of the boundary. This sort missed its lab check, of clean boundaries in metals. The median of three of our higher-energy boundaries stood for a polycrystal. The energies were measured hot, and ours are at 0 K. Works of separation are unchecked."}, {"for": ["Hf", "Ru", "Zr"], "about": "DFT at 0 K in the DFT code, on the lowest form that a search with potentials found, but for any that was set aside. r²SCAN relaxed it, and PBEsol and RPBE are single points, scaled to their own bulk volumes. The parted faces keep the boundary's repeat, with no larger reconstruction, and may keep part of the boundary. This sort missed its lab check, of clean boundaries in metals. The median of three of our higher-energy boundaries stood for a polycrystal. The energies were measured hot, and ours are at 0 K. Works of separation are unchecked."}], "members": [{"member": "Co"}, {"member": "Hf", "note": "The grains are distorted even in their middles (an atom's neighbours lie up to 0.17 Å from their places), so the two boundaries interact. 56% of the cell's atoms fit neither grain, so this is a wide layer, perhaps of another phase, whose energy needn't be a sharp boundary's and may depend on the cell.", "r²SCAN": 3.47, "PBEsol": 3.47, "RPBE": 2.86}, {"member": "Ru", "r²SCAN": 4.97, "PBEsol": 5.32, "RPBE": 4.13}, {"member": "Zr", "note": "In our r²SCAN single points the ω phase lies about 15 meV an atom below hcp, so an ω-like core would be favoured. With all its atoms free, the cleaved cell's thin grains or its second boundary changed, and r²SCAN's work of separation was 2.93 J/m². So the half of it around that boundary was held, which can leave the work a few per cent high. The grains are distorted even in their middles (an atom's neighbours lie up to 0.25 Å from their places), so the two boundaries interact. 61% of the cell's atoms fit neither grain, so this is a wide layer, perhaps of another phase, whose energy needn't be a sharp boundary's and may depend on the cell.", "r²SCAN": 3.2, "PBEsol": 3.26, "RPBE": 2.69}]}, {"quantity": "the excess volume, in Å³/Å²", "methods_and_checks": [{"for": ["Co"], "about": "DFT at 0 K in the DFT code, on the lowest form that a search with potentials found, but for any that was set aside. The parted faces keep the boundary's repeat, with no larger reconstruction, and may keep part of the boundary. This sort missed its lab check, of clean boundaries in metals. The median of three of our higher-energy boundaries stood for a polycrystal. The energies were measured hot, and ours are at 0 K. Works of separation are unchecked."}, {"for": ["Hf", "Ru", "Zr"], "about": "DFT at 0 K in the DFT code, on the lowest form that a search with potentials found, but for any that was set aside. r²SCAN relaxed it, and PBEsol and RPBE are single points, scaled to their own bulk volumes. The parted faces keep the boundary's repeat, with no larger reconstruction, and may keep part of the boundary. This sort missed its lab check, of clean boundaries in metals. The median of three of our higher-energy boundaries stood for a polycrystal. The energies were measured hot, and ours are at 0 K. Works of separation are unchecked."}], "members": [{"member": "Co"}, {"member": "Hf", "note": "The grains are distorted even in their middles (an atom's neighbours lie up to 0.17 Å from their places), so the two boundaries interact. 56% of the cell's atoms fit neither grain, so this is a wide layer, perhaps of another phase, whose energy needn't be a sharp boundary's and may depend on the cell.", "r²SCAN": 0.07}, {"member": "Ru", "r²SCAN": 0.3}, {"member": "Zr", "note": "In our r²SCAN single points the ω phase lies about 15 meV an atom below hcp, so an ω-like core would be favoured. With all its atoms free, the cleaved cell's thin grains or its second boundary changed, and r²SCAN's work of separation was 2.93 J/m². So the half of it around that boundary was held, which can leave the work a few per cent high. The grains are distorted even in their middles (an atom's neighbours lie up to 0.25 Å from their places), so the two boundaries interact. 61% of the cell's atoms fit neither grain, so this is a wide layer, perhaps of another phase, whose energy needn't be a sharp boundary's and may depend on the cell.", "r²SCAN": 0.01}]}]}